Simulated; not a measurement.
{"formula": "Fe(CO3)(SO4)", "space_group": "P-1", "property": "band gap and magnetic moments under pressure", "method": {"name": "r²SCAN+U+rVV10 (U = 2.5 eV on Fe), from cells of slightly less and more volume with the shape and atoms relaxed, at 0 K", "program": "dft", "known_error": "In our tests of r²SCAN on nine mostly stiff crystals without moments, the gap's dE/d ln V was on average 1.0 eV from the measured one and its dE/dP 7 meV per GPa, though a soft crystal's error per GPa can be many times that, and those tests say nothing of a magnet's slopes."}, "notes": ["Its molecules, chains or layers are only weakly bound to one another, so the modulus, and any slope per GPa, is rough.", "The remaining notes are on the crystal's structure and ground state.", "In our tests on oxides, the gap in r²SCAN with a U missed measured ones by 0.5 eV on average, and was about as often too wide as too narrow.", "r²SCAN+U+rVV10 can choose the wrong magnetic order, or give one to a crystal that really has none."], "caution": "Some of these results are doubtful; see the notes after them.", "structure": {"cell": {"a": 5.021, "b": 6.259, "c": 7.939, "alpha": 93, "beta": 96.78, "gamma": 93.16}, "sites": [["Fe", "2i", 0.1883, 0.2415, 0.3185], ["C", "2i", 0.2627, 0.2536, 0.0297], ["S", "2i", 0.2625, 0.7559, 0.4241], ["O", "2i", 0.0266, 0.2281, 0.0753], ["O", "2i", 0.1283, 0.5561, 0.3429], ["O", "2i", 0.1392, 0.8225, 0.5776], ["O", "2i", 0.2391, 0.9232, 0.3014], ["O", "2i", 0.306, 0.2492, 0.8784], ["O", "2i", 0.4494, 0.275, 0.5239], ["O", "2i", 0.4555, 0.2826, 0.1519]], "relaxed_in": "r²SCAN+U+rVV10 (U = 2.5 eV on Fe)", "starting_structure": "a calculated one from the Materials Project"}, "values": {"gap_slope_with_pressure_meV_per_GPa": -34.0, "gap_slope_with_log_volume_eV": 0.83, "least_direct_gap_slope_with_log_volume_eV": 0.81, "log_moment_slope_with_log_volume": 0.04, "hydrostatic_bulk_modulus_GPa": 24.3}, "ground_state": {"method": "r²SCAN+U+rVV10", "program": "dft", "energy_above_hull_meV_per_atom": 127, "band_gap_eV": 1.36, "magnetic_order": "antiferromagnetic"}, "notes_on_the_results": {"notes": ["With 2% less and more volume (steps of 0.02 in ln V), and the shape and atoms relaxed, in the same magnetic order, the pressure changes by +0.52 and −0.45 GPa, which is a bulk modulus of 24.3 GPa. Each 1% of volume changes a by 0.45%, b by 0.16% and c by 0.36%, and the angles too.", "The r²SCAN+U+rVV10 gap changes by −17 meV when squeezed and by +17 meV when stretched, so dE/d ln V is 0.83 eV and dE/dP is −34.0 meV per GPa.", "The gap stays direct, so the least direct gap has nearly the same slope.", "The integral of the spin density's size, which is 0.54 μB per atom, changes by −0.09% when squeezed and by +0.07% when stretched, so d ln m/d ln V is 0.04.", "A slope of under 1 eV in the volume is within the method's error, so even its sign is unsure.", "The remaining notes are on the crystal's structure and ground state.", "The crystal's relaxation began in space group P2_1/m with 20 atoms in the primitive cell, and didn't keep that symmetry."]}, "run_times": {"this_property": ["r²SCAN+U+rVV10 relaxation in a fixed cell, 11 runs (40 atoms, 90 k-points, spin-polarised): from 72 s (3 steps) to 2.1 min (6 steps) on 16 vCPUs (AMD EPYC), summing to 18 min.", "r²SCAN+U+rVV10 single point with band energies, 3 runs (40 atoms, 90 k-points, bands at 50 k-points, spin-polarised): 50 to 59 s each on 16 vCPUs (AMD EPYC), summing to 2.7 min.", "Together these used 5.4 vCPU-hours."]}}